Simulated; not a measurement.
{"series": "Guests put into the same voids of amorphous Ni₅₀Ta₅₀, in which only the guest changes", "guest": "Hf", "host": "amorphous Ni₅₀Ta₅₀", "what": "One extra Hf atom, put in turn into each cell's roomiest void and the roomiest that lies 4.5 Å or more from that, and the lowest way that was found out of the place in which it comes to rest. That can be the site of a host atom, which it has pushed away. These are single hops, often uphill or with neighbours moving too, and not a path across the film.", "method": "Plane-wave PAW DFT in our DFT code, in neutral cells at the host's own lattice, with a Gaussian smearing of 0.1 eV and no vibrational terms. r²SCAN relaxed the atoms to about 0.025 eV/Å, and ran climbing-image elastic bands to 0.06, at the one k-point (¼, ¼, ¼) and without the program's default test that a top has only one unstable direction. Its energies are single points with a search for lower electronic states, on a shifted 2×2×2 mesh, with a smooth cutoff centred on 510 eV, and are extrapolated to no smearing. PBEsol and RPBE have the same structures, scaled to the host's volume in that functional, with no relaxation or search of their own, so a very low barrier can come out negative. They start from r²SCAN's state, or for a foreign guest from V to Ni afresh, with a moment on it.", "search": "The learned potential PET-MAD-S 1.6 let the guest fall, up to six times, to any lower state that it found within 2 Å or behind a barrier under 0.3 eV. It then pulled it in up to 16 directions until it rested in a well 2 Å or more away, and relaxed up to six of those paths. r²SCAN ran up to four of the lowest. From r²SCAN's start, another learned potential then made bands to up to 32 points around the guest, and r²SCAN ran up to three of the lowest. Where r²SCAN met a lower start, both searches proposed again from there, for up to six rounds in all. r²SCAN's lowest band from the last start that moves the guest 1.8 Å or more is given, with any that ends in a well preferred. In 2 of the voids a like guest's result pointed to a much lower path or site, so its path, or its whole structure with this guest in its place, was tried too, with more rounds from any lower start. ", "definitions": "The solution energy is the cell's with the guest, less the host's and that of an atom of the guest's element. Where the host relaxed to a lower state once the guest was taken out, that state is the reference (host_settled_by_eV). The barrier is the path's top over its start, and the top over the element is the sum of those two. Any settling of the glass along the path counts in its top and end. An element's reference is its crystal, relaxed in each functional: hexagonal close-packed Hf. A rate is (kT/h) exp(−barrier/kT), with that prefactor assumed, for a guest that is already at the start. It ignores the hop back, and so is no rate of diffusion. Neighbours lie within 0.45 Å of the sum of the two covalent radii. Charges and volumes are Bader's, and are null where the program warned of unstable basins at or beside the guest, and for Be, whose charges proved erratic. Moments are Hirshfeld's, and in a host that is otherwise no magnet a small one on the cell alone may be an artefact. atoms_near lists those within 3.6 Å of the guest, by their x, y and z from it in Å. band is at the one k-point, and gives each image's distance of the guest from its start in Å, and its energy in eV. Of the other bands, an unfinished one was usually stopped as too high, so its top is no saddle, and one to no well ends under 0.05 eV below its top. band's_warnings are the program's own codes. estimated_change_at_a_relaxed_volume_eV comes from the pressures and the bulk modulus, and isn't included in any value.", "lab_check": "This missed its check. In 16 scored cases in glasses of metals alone, the main method's mean barrier was on average 48% from the measured activation energy of diffusion (Hahn et al., 1987; Dörner and Mehrer, 1991; Sharma et al., 1994; Faupel et al., 2003; Rigoni et al., 2024), and too low in all, where our mark was 20%. So these single hops' barriers and rates shouldn't be taken for those of long-range diffusion. Changes between guests in one glass were off by a mean of 0.18 eV, or 65% of their measured size, and 8 of the 8 over 0.3 eV had the right sign. Ag's mean barrier in CuZr was 32% over a doubtful measurement that we had set aside beforehand. No solution energy was checked.", "known_errors": "Sites differ, so in nitrides and carbides a case's mean solution energy has a standard error of about 0.24 eV (34% of its typical size), and its mean barrier one of 0.23 eV (18%). In other hosts those are 0.16 eV (26%) and 0.18 eV (16%). A missed path leaves a barrier too high, and a missed site leaves a solution energy too high and usually its barrier too low. A settling of the glass that no run exposed counts as binding, and leaves a solution energy too low. The later rounds of the search lowered the first round's top by over 0.1 eV in 161 of 791 voids. In 5% of hops the motion across the top is chiefly the host's, so the barrier of the guest's own step may differ. In 15 cases, a search twice as hard from another seed moved 90 solution energies by a mean of 0.24 eV (31% of their mean size): 22 down and 14 up by over 0.1 eV, and at worst by 2.0. It moved 88 barriers by a mean of 0.29 eV (22% of their mean size): 22 down and 24 up by over 0.1 eV, and at worst by 2.5. It moved those 15 cases' mean barriers by a mean of 0.16 eV (12% of their mean size). Going from the one k-point to the mesh moved 1309 barriers of voids and vacancies by a mean of 0.05 eV (5% of their mean size), and a 3×3×3 mesh then moved 16 voids' barriers by a mean of 0.02 eV (1% of their mean size). VASP's r²SCAN, on the same structures, differed from 23 barriers by a mean of 0.005 eV (0.5% of their mean size). The test of a top's order left 13 voids' barriers unchanged, 12 of them in metallic glasses. Three more, in trial cells of nitrides, gave no comparison, as the repeat found a lower start. No larger cell was tried.", "the_host": {"cells": "3 periodic cells with no surface, chosen from four or five for a low energy and no strong Bragg peak, though so small a cell can be partly ordered or demixed. Learned potentials quenched them from the melt (NEP89, under 1 GPa, at about 2 and 8 K/ps). The learned PET-MAD-S 1.6 annealed each briefly and kept whichever of 450 or more local disturbances, swaps of unlike atoms among them, lowered it, and r²SCAN relaxed it to about zero stress. Such a glass can still settle further, and a deposited film can be more porous, less pure or crystalline.", "atoms_in_a_cell": {"Ni": 50, "Ta": 50}, "in_r²SCAN_without_spin": {"density_g_cm3": 13.91, "one_cell's_rough_bulk_modulus_GPa": 230, "states_at_the_Fermi_level_per_eV_and_atom": 0.83, "mean_Bader_charges_e": {"Ni": -0.81, "Ta": 0.81}}}, "over_the_voids": {"solution_energy_eV": {"count": 6, "mean": {"r²SCAN": 0.27, "PBEsol": 0.18, "RPBE": 0.2}, "r²SCAN's_range": [-0.33, 1.27], "r²SCAN's_standard_error": 0.23, "methods'_agreement_beyond_0.05_eV": {"on_each_member's_sign": {"agree": 6, "disagree": 0}, "on_each_pair's_order": {"agree": 15, "disagree": 0}}}, "barrier_eV": {"count": 6, "mean": {"r²SCAN": 1.71, "PBEsol": 1.69, "RPBE": 1.55}, "r²SCAN's_range": [1.39, 2.32], "r²SCAN's_standard_error": 0.14, "methods'_agreement_beyond_0.05_eV": {"on_each_member's_sign": {"agree": 6, "disagree": 0}, "on_each_pair's_order": {"agree": 14, "disagree": 0, "too_close_to_tell": 1}}}, "top_over_the_element_eV": {"count": 6, "mean": {"r²SCAN": 1.98, "PBEsol": 1.87, "RPBE": 1.75}, "r²SCAN's_range": [1.09, 3.0], "r²SCAN's_standard_error": 0.27, "methods'_agreement_beyond_0.05_eV": {"on_each_member's_sign": {"agree": 6, "disagree": 0}, "on_each_pair's_order": {"agree": 15, "disagree": 0}}}}, "voids": [{"cell": 1, "took_the_site_of_a_host_atom": "Ni", "solution_energy_eV": {"r²SCAN": 0.27, "PBEsol": 0.21, "RPBE": 0.29}, "barrier_eV": {"r²SCAN": 1.56, "PBEsol": 1.53, "RPBE": 1.42}, "top_over_the_element_eV": {"r²SCAN": 1.82, "PBEsol": 1.75, "RPBE": 1.71}, "end_over_start_eV": {"r²SCAN": 0.09, "PBEsol": 0.14, "RPBE": 0.08}, "log10_of_the_hop's_rate_per_s": {"100 °C": {"r²SCAN": -8.1, "PBEsol": -7.8, "RPBE": -6.3, "spread": 1.8}, "400 °C": {"r²SCAN": 1.5, "PBEsol": 1.7, "RPBE": 2.5, "spread": 1.0}}, "in_r²SCAN": {"start's_distance_from_the_void_Å": 1.8, "at_the_start": {"neighbours": {"Ni": {"count": 3, "shortest_Å": 2.61, "mean_Å": 2.7}, "Ta": {"count": 10, "shortest_Å": 2.67, "mean_Å": 3.0}}, "charge_e": 0.95, "volume_Å³": 14.4, "moment_μB": 0.0, "atoms_near": "Ni -1.59 -1.69 -1.18; Ta 0.80 2.17 1.33; Ni 2.27 -1.11 -0.96; Ta 1.52 -1.16 2.00; Ni -1.35 2.44 0.02; Ta 0.35 -0.59 -2.73; Ta -1.53 -1.87 1.66; Ta -2.55 0.71 -1.29; Ta 0.40 2.24 -1.92; Ta 0.52 -2.90 -0.66; Ta -2.45 0.76 1.75; Ta 3.08 1.00 0.31; Ta -0.14 0.36 3.45; Ni 2.62 1.03 -2.22"}, "host_atoms_displaced_over_1_Å_at_the_start": {"Ni": 1}, "rise_in_the_cell's_pressure_on_insertion_GPa": 3.11, "estimated_change_at_a_relaxed_volume_eV": {"solution_energy": -0.19, "barrier": -0.06}, "at_the_top": {"neighbours": {"Ni": {"count": 4, "shortest_Å": 2.41, "mean_Å": 2.66}, "Ta": {"count": 9, "shortest_Å": 2.8, "mean_Å": 3.02}}, "charge_e": 1.08, "volume_Å³": 13.8, "moment_μB": 0.0, "atoms_near": "Ni -1.17 -1.77 -1.14; Ni 2.31 -0.58 -0.51; Ni -0.80 2.31 0.02; Ta 1.46 2.01 1.29; Ta -1.04 -1.94 1.78; Ta -1.91 0.74 1.97; Ta 0.98 -0.68 -2.69; Ta 1.94 -1.11 2.01; Ta 0.98 -2.84 -0.51; Ta 1.11 2.14 -1.89; Ta -2.61 0.39 -1.59; Ni -3.01 -1.39 0.28; Ta 0.42 0.40 3.53"}, "moving_most_across_the_top": "Ni, 5.1 Å from the guest", "at_the_end": {"neighbours": {"Ni": {"count": 8, "shortest_Å": 2.44, "mean_Å": 2.73}, "Ta": {"count": 7, "shortest_Å": 2.7, "mean_Å": 3.12}}, "charge_e": 1.28, "volume_Å³": 13.2, "moment_μB": 0.0}, "jump_Å": 2.57, "neighbours_left_behind": 5, "other_atoms_that_moved_over_1_Å": ["Ni 2.7", "Ni 2.5", "Ni 2.5", "Ta 2.4"], "band": [[0.0, 0.0], [0.2, 0.38], [0.4, 1.17], [0.6, 1.53], [0.8, 1.45], [1.2, 1.17], [1.6, 0.85], [1.8, 0.62], [2.1, 0.42], [2.3, 0.24], [2.6, 0.09]], "other_bands'_tops_eV": ["2.86"], "moved_with_spin": false, "rise_in_the_cell's_pressure_from_start_to_top_GPa": 0.44}}, {"cell": 1, "took_the_site_of_a_host_atom": "Ni", "solution_energy_eV": {"r²SCAN": 0.16, "PBEsol": 0.07, "RPBE": 0.18}, "barrier_eV": {"r²SCAN": 1.39, "PBEsol": 1.35, "RPBE": 1.13}, "top_over_the_element_eV": {"r²SCAN": 1.55, "PBEsol": 1.41, "RPBE": 1.31}, "end_over_start_eV": {"r²SCAN": 1.21, "PBEsol": 1.06, "RPBE": 0.96}, "log10_of_the_hop's_rate_per_s": {"100 °C": {"r²SCAN": -5.8, "PBEsol": -5.3, "RPBE": -2.4, "spread": 3.4}, "400 °C": {"r²SCAN": 2.8, "PBEsol": 3.1, "RPBE": 4.7, "spread": 1.9}}, "in_r²SCAN": {"start's_distance_from_the_void_Å": 1.2, "at_the_start": {"neighbours": {"Ni": {"count": 6, "shortest_Å": 2.41, "mean_Å": 2.68}, "Ta": {"count": 8, "shortest_Å": 2.85, "mean_Å": 3.1}}, "charge_e": 1.21, "volume_Å³": 13.5, "moment_μB": 0.0, "atoms_near": "Ni -2.32 0.19 0.64; Ni 0.91 -1.80 1.39; Ni 0.20 -0.23 -2.49; Ni 0.30 -2.36 -1.08; Ta -0.65 2.16 -1.75; Ta 1.49 2.45 0.45; Ta -0.46 1.18 2.65; Ta 2.36 0.13 1.83; Ni -2.24 -0.02 -1.97; Ta 2.54 -1.04 -1.23; Ta -2.30 -2.02 -0.32; Ni -1.42 2.62 0.85; Ta -1.23 -1.82 2.62; Ta 2.38 1.53 -2.22"}, "host_atoms_displaced_over_1_Å_at_the_start": {"Ni": 3, "Ta": 1}, "rise_in_the_cell's_pressure_on_insertion_GPa": 3.04, "estimated_change_at_a_relaxed_volume_eV": {"solution_energy": -0.18, "barrier": -0.05}, "at_the_top": {"neighbours": {"Ni": {"count": 6, "shortest_Å": 2.47, "mean_Å": 2.75}, "Ta": {"count": 9, "shortest_Å": 2.95, "mean_Å": 3.22}}, "charge_e": 1.36, "volume_Å³": 14.0, "moment_μB": 0.0, "atoms_near": "Ni -2.19 0.00 1.16; Ni 0.09 -1.19 -2.20; Ni -2.25 -0.47 -1.48; Ni 0.80 -1.98 1.76; Ni 0.23 -2.80 -0.50; Ta 1.52 2.32 1.01; Ta 2.62 -1.27 -0.71; Ta -0.37 0.89 2.90; Ta -0.41 2.85 -1.10; Ta -2.12 -2.23 0.30; Ta 2.30 1.31 -1.64; Ta 2.34 -0.17 2.09; Ni -1.35 2.49 1.36"}, "moving_most_across_the_top": "Ni, 2.5 Å from the guest", "at_the_end": {"neighbours": {"Ni": {"count": 7, "shortest_Å": 2.47, "mean_Å": 2.68}, "Ta": {"count": 8, "shortest_Å": 2.9, "mean_Å": 3.19}}, "charge_e": 1.44, "volume_Å³": 13.2, "moment_μB": 0.0}, "jump_Å": 2.09, "neighbours_left_behind": 4, "other_atoms_that_moved_over_1_Å": ["Ni 2.2", "Ni 1.4", "Ni 1.3", "Ni 1.2", "Ni 1.2", "Ni 1.1", "Ni 1.0", "Ta 1.0"], "band": [[0.0, 0.0], [0.1, 0.24], [0.2, 0.73], [0.6, 1.41], [1.1, 1.13], [1.4, 0.78], [1.6, 0.5], [1.7, 0.67], [1.7, 0.68], [1.9, 0.91], [2.1, 1.08]], "band's_warnings": ["neb_end_point"], "other_bands'_tops_eV": ["2.10", "2.43 (unfinished)"], "moved_with_spin": false, "rise_in_the_cell's_pressure_from_start_to_top_GPa": 0.4}}, {"cell": 2, "took_the_site_of_a_host_atom": "Ta", "solution_energy_eV": {"r²SCAN": 0.41, "PBEsol": 0.33, "RPBE": 0.41}, "barrier_eV": {"r²SCAN": 1.81, "PBEsol": 1.97, "RPBE": 1.74}, "top_over_the_element_eV": {"r²SCAN": 2.22, "PBEsol": 2.3, "RPBE": 2.15}, "end_over_start_eV": {"r²SCAN": 0.52, "PBEsol": 0.64, "RPBE": 0.59}, "log10_of_the_hop's_rate_per_s": {"100 °C": {"r²SCAN": -11.6, "PBEsol": -13.7, "RPBE": -10.7, "spread": 3.0}, "400 °C": {"r²SCAN": -0.4, "PBEsol": -1.6, "RPBE": 0.1, "spread": 1.7}}, "in_r²SCAN": {"start's_distance_from_the_void_Å": 1.7, "at_the_start": {"neighbours": {"Ni": {"count": 5, "shortest_Å": 2.58, "mean_Å": 2.87}, "Ta": {"count": 9, "shortest_Å": 2.74, "mean_Å": 3.07}}, "charge_e": 1.07, "volume_Å³": 14.8, "moment_μB": 0.0, "atoms_near": "Ni -0.32 2.44 -0.77; Ta 1.85 0.96 -1.77; Ta -1.52 -1.84 1.41; Ni 2.46 -1.21 -0.70; Ta 2.51 0.21 1.39; Ni 1.49 2.39 0.70; Ni 1.20 -2.13 1.57; Ta -1.65 -1.59 -1.90; Ta -2.93 0.52 0.09; Ta 0.52 -2.97 -0.73; Ni 1.03 -1.38 -2.62; Ta -1.36 0.77 2.72; Ta -2.03 1.25 -2.29; Ni -0.81 3.06 1.63"}, "host_atoms_displaced_over_1_Å_at_the_start": {"Ni": 2, "Ta": 2}, "rise_in_the_cell's_pressure_on_insertion_GPa": 3.22, "estimated_change_at_a_relaxed_volume_eV": {"solution_energy": -0.2, "barrier": -0.19}, "at_the_top": {"neighbours": {"Ni": {"count": 5, "shortest_Å": 2.7, "mean_Å": 2.94}, "Ta": {"count": 11, "shortest_Å": 2.77, "mean_Å": 3.19}}, "charge_e": 1.23, "volume_Å³": 14.7, "moment_μB": 0.0, "atoms_near": "Ni -0.71 2.35 -1.12; Ta 2.69 0.62 -0.17; Ta -1.76 -1.91 1.04; Ni 0.84 -2.32 1.35; Ni 1.97 -1.17 -1.73; Ni 1.27 2.62 -0.01; Ta -1.74 0.76 2.23; Ta 0.94 1.08 -2.59; Ta -2.99 0.52 -0.31; Ta 0.29 -2.98 -1.11; Ta 0.47 -0.69 3.15; Ta -1.96 -1.68 -2.05; Ta 1.03 2.21 2.38; Ni 0.16 -1.28 -3.18; Ni -1.14 3.08 1.17"}, "moving_most_across_the_top": "Ta, 2.8 Å from the guest", "at_the_end": {"neighbours": {"Ni": {"count": 6, "shortest_Å": 2.53, "mean_Å": 2.59}, "Ta": {"count": 8, "shortest_Å": 2.8, "mean_Å": 3.14}}, "charge_e": 1.29, "volume_Å³": 13.2, "moment_μB": 0.0}, "jump_Å": 2.77, "neighbours_left_behind": 7, "other_atoms_that_moved_over_1_Å": ["Ta 2.5", "Ta 2.4", "Ta 1.4", "Ta 1.2", "Ni 1.2"], "band": [[0.0, 0.0], [0.0, 0.38], [0.2, 0.72], [0.5, 1.83], [0.7, 1.26], [0.9, 1.36], [1.3, 1.59], [2.0, 1.6], [2.3, 1.55], [2.6, 1.14], [2.8, 0.58]], "other_bands'_tops_eV": ["2.36", "2.60 (unfinished)"], "moved_with_spin": false, "rise_in_the_cell's_pressure_from_start_to_top_GPa": 1.28}}, {"cell": 2, "solution_energy_eV": {"r²SCAN": -0.33, "PBEsol": -0.34, "RPBE": -0.35}, "barrier_eV": {"r²SCAN": 1.42, "PBEsol": 1.38, "RPBE": 1.32}, "top_over_the_element_eV": {"r²SCAN": 1.09, "PBEsol": 1.04, "RPBE": 0.97}, "end_over_start_eV": {"r²SCAN": 0.99, "PBEsol": 1.07, "RPBE": 0.94}, "log10_of_the_hop's_rate_per_s": {"100 °C": {"r²SCAN": -6.4, "PBEsol": -5.8, "RPBE": -4.9, "spread": 1.5}, "400 °C": {"r²SCAN": 2.5, "PBEsol": 2.8, "RPBE": 3.3, "spread": 0.8}}, "in_r²SCAN": {"start's_distance_from_the_void_Å": 3.4, "at_the_start": {"neighbours": {"Ni": {"count": 8, "shortest_Å": 2.57, "mean_Å": 2.85}, "Ta": {"count": 8, "shortest_Å": 2.75, "mean_Å": 3.16}}, "charge_e": 1.4, "volume_Å³": 13.8, "moment_μB": 0.0, "atoms_near": "Ni 0.36 -2.47 0.62; Ni 0.42 1.61 -2.08; Ni 1.99 -0.23 1.85; Ni 2.37 -1.35 -0.29; Ta -2.57 0.10 0.96; Ni -0.80 1.19 2.57; Ta 1.65 -0.72 -2.40; Ta 2.73 1.28 -0.18; Ni -0.89 -0.41 -2.86; Ni 1.30 2.22 1.61; Ni -2.57 -1.24 -1.15; Ta -2.27 1.51 -1.45; Ta -1.17 2.82 0.60; Ta -0.27 -1.18 3.05; Ta -0.61 -2.85 -1.72"}, "host_atoms_displaced_over_1_Å_at_the_start": {"Ni": 4, "Ta": 1}, "rise_in_the_cell's_pressure_on_insertion_GPa": 3.38, "estimated_change_at_a_relaxed_volume_eV": {"solution_energy": -0.22, "barrier": -0.05}, "at_the_top": {"neighbours": {"Ni": {"count": 8, "shortest_Å": 2.44, "mean_Å": 2.73}, "Ta": {"count": 7, "shortest_Å": 2.8, "mean_Å": 3.16}}, "charge_e": 1.33, "volume_Å³": 13.4, "moment_μB": 0.0, "atoms_near": "Ni -0.11 -2.40 0.43; Ni -0.76 2.40 -0.47; Ni 0.35 -1.27 -2.22; Ni -1.76 0.51 -1.92; Ni -1.21 1.12 2.21; Ni 2.45 -0.26 -1.28; Ta 0.78 1.45 -2.27; Ta -2.38 -1.16 1.13; Ta 2.33 1.48 0.94; Ta 0.07 -0.95 2.75; Ni -1.84 -1.93 -1.35; Ni -2.76 1.24 0.50; Ta 3.01 -1.46 1.01; Ta 1.85 -2.78 -1.17; Ta 0.27 3.06 1.79"}, "moving_most_across_the_top": "the guest", "at_the_end": {"neighbours": {"Ni": {"count": 8, "shortest_Å": 2.59, "mean_Å": 2.84}, "Ta": {"count": 7, "shortest_Å": 2.8, "mean_Å": 3.11}}, "charge_e": 1.43, "volume_Å³": 13.9, "moment_μB": 0.0}, "jump_Å": 3.78, "neighbours_left_behind": 10, "other_atoms_that_moved_over_1_Å": ["Ni 2.8", "Ni 2.7", "Ni 2.1", "Ta 1.5", "Ta 1.3"], "band": [[0.0, 0.0], [0.3, 0.51], [0.6, 0.8], [1.2, 0.97], [1.5, 1.05], [1.6, 0.9], [1.8, 0.77], [2.4, 1.14], [2.9, 1.41], [3.4, 1.21], [3.8, 1.02]], "other_bands'_tops_eV": ["1.41"], "moved_with_spin": false, "rise_in_the_cell's_pressure_from_start_to_top_GPa": 0.33}}, {"cell": 3, "took_the_site_of_a_host_atom": "Ni", "solution_energy_eV": {"r²SCAN": -0.15, "PBEsol": -0.27, "RPBE": -0.28}, "barrier_eV": {"r²SCAN": 2.32, "PBEsol": 2.27, "RPBE": 2.13}, "top_over_the_element_eV": {"r²SCAN": 2.17, "PBEsol": 2.0, "RPBE": 1.86}, "end_over_start_eV": {"r²SCAN": 1.73, "PBEsol": 1.55, "RPBE": 1.45}, "log10_of_the_hop's_rate_per_s": {"100 °C": {"r²SCAN": -18.5, "PBEsol": -17.8, "RPBE": -15.9, "spread": 2.6}, "400 °C": {"r²SCAN": -4.2, "PBEsol": -3.8, "RPBE": -2.8, "spread": 1.4}}, "in_r²SCAN": {"start's_distance_from_the_void_Å": 3.4, "at_the_start": {"neighbours": {"Ni": {"count": 6, "shortest_Å": 2.44, "mean_Å": 2.72}, "Ta": {"count": 9, "shortest_Å": 2.84, "mean_Å": 3.21}}, "charge_e": 1.37, "volume_Å³": 13.7, "moment_μB": 0.0, "atoms_near": "Ni -0.08 -1.07 2.19; Ni -1.07 2.21 -0.31; Ni -0.13 -2.48 -0.01; Ni 1.54 2.17 -0.66; Ni 1.92 0.40 2.05; Ta 1.66 -1.45 -1.79; Ta -0.13 1.27 -2.71; Ta -2.58 0.68 1.58; Ta -2.82 0.46 -1.25; Ta 0.59 2.64 1.73; Ta 3.28 0.29 -0.14; Ni -2.37 -2.13 -0.96; Ta 2.30 -2.14 1.16; Ta -1.03 -1.61 -2.87; Ta -2.22 -2.26 1.62"}, "host_atoms_displaced_over_1_Å_at_the_start": {"Ni": 5, "Ta": 2}, "rise_in_the_cell's_pressure_on_insertion_GPa": 3.43, "estimated_change_at_a_relaxed_volume_eV": {"solution_energy": -0.23, "barrier": -0.1}, "at_the_top": {"neighbours": {"Ni": {"count": 4, "shortest_Å": 2.4, "mean_Å": 2.68}, "Ta": {"count": 10, "shortest_Å": 2.64, "mean_Å": 3.24}}, "charge_e": 1.19, "volume_Å³": 14.7, "moment_μB": 0.0, "atoms_near": "Ni -0.31 1.86 1.49; Ni 0.32 -0.15 2.46; Ni -2.24 -1.03 -0.80; Ta 1.99 -0.18 -1.72; Ta -0.84 -0.45 -2.80; Ta -2.06 -1.08 1.86; Ta 2.61 -0.96 1.39; Ta -0.39 -2.95 -1.05; Ta -2.54 1.64 -0.99; Ni 2.00 -2.53 -0.44; Ta 0.08 2.42 -2.42; Ni 2.09 1.54 2.30; Ni -0.79 3.39 -0.15; Ta 0.30 -2.86 1.97"}, "moving_most_across_the_top": "Ni, 2.4 Å from the guest", "at_the_end": {"neighbours": {"Ni": {"count": 7, "shortest_Å": 2.44, "mean_Å": 2.81}, "Ta": {"count": 9, "shortest_Å": 2.75, "mean_Å": 3.21}}, "charge_e": 1.29, "volume_Å³": 13.8, "moment_μB": 0.0}, "jump_Å": 3.51, "neighbours_left_behind": 9, "other_atoms_that_moved_over_1_Å": ["Ni 3.0", "Ni 2.7", "Ta 1.5"], "band": [[0.0, 0.0], [0.3, 0.97], [0.4, 1.78], [0.4, 1.46], [0.6, 1.77], [1.2, 2.37], [1.6, 1.58], [2.1, 1.54], [2.9, 2.33], [3.3, 1.96], [3.5, 1.86]], "band's_warnings": ["neb_end_point"], "other_bands'_tops_eV": ["3.49", "3.74 (unfinished)", "3.84 (unfinished)"], "moved_with_spin": false, "rise_in_the_cell's_pressure_from_start_to_top_GPa": 0.7}}, {"cell": 3, "took_the_site_of_a_host_atom": "Ni", "solution_energy_eV": {"r²SCAN": 1.27, "PBEsol": 1.11, "RPBE": 0.97}, "barrier_eV": {"r²SCAN": 1.74, "PBEsol": 1.63, "RPBE": 1.54}, "top_over_the_element_eV": {"r²SCAN": 3.0, "PBEsol": 2.74, "RPBE": 2.52}, "end_over_start_eV": {"r²SCAN": 1.01, "PBEsol": 0.87, "RPBE": 0.87}, "log10_of_the_hop's_rate_per_s": {"100 °C": {"r²SCAN": -10.6, "PBEsol": -9.1, "RPBE": -7.9, "spread": 2.7}, "400 °C": {"r²SCAN": 0.1, "PBEsol": 1.0, "RPBE": 1.6, "spread": 1.5}}, "in_r²SCAN": {"start's_distance_from_the_void_Å": 2.7, "at_the_start": {"neighbours": {"Ni": {"count": 8, "shortest_Å": 2.48, "mean_Å": 2.79}, "Ta": {"count": 7, "shortest_Å": 2.75, "mean_Å": 3.04}}, "charge_e": 1.35, "volume_Å³": 13.3, "moment_μB": 0.0, "atoms_near": "Ni 0.81 -0.78 -2.20; Ni 1.95 0.66 1.40; Ni 1.65 1.32 -1.34; Ta -1.20 -2.00 1.46; Ni -2.77 -0.37 -0.05; Ni -1.51 -2.13 -1.20; Ta -1.61 0.03 -2.52; Ni 0.30 -0.52 2.95; Ta -0.80 1.56 2.46; Ta -2.17 2.12 -0.25; Ta 0.90 2.89 0.45; Ni -0.56 2.25 -2.03; Ni 1.57 -2.02 1.76; Ta 2.98 -1.18 -0.25; Ta 0.81 -3.01 -0.78"}, "host_atoms_displaced_over_1_Å_at_the_start": {"Ni": 15, "Ta": 8}, "rise_in_the_cell's_pressure_on_insertion_GPa": 3.7, "estimated_change_at_a_relaxed_volume_eV": {"solution_energy": -0.27, "barrier": -0.07}, "at_the_top": {"neighbours": {"Ni": {"count": 7, "shortest_Å": 2.33, "mean_Å": 2.72}, "Ta": {"count": 7, "shortest_Å": 2.77, "mean_Å": 3.11}}, "charge_e": 1.26, "volume_Å³": 13.8, "moment_μB": 0.0, "atoms_near": "Ni -1.67 0.97 -1.29; Ni 1.61 -0.42 1.65; Ni -0.61 -0.83 -2.45; Ta 1.98 -1.85 -0.60; Ni 0.81 1.95 1.82; Ni -0.69 -0.58 2.71; Ta -0.39 2.86 -0.30; Ni 0.34 -2.42 1.61; Ta -2.21 -1.84 1.00; Ni 1.08 1.93 -2.18; Ta -1.92 1.41 2.01; Ta 2.61 1.90 -0.04; Ta -0.47 -3.08 -1.13; Ta 1.78 -0.24 -2.84; Ni -3.58 -0.07 -0.32"}, "moving_most_across_the_top": "Ni, 2.3 Å from the guest", "at_the_end": {"neighbours": {"Ni": {"count": 7, "shortest_Å": 2.44, "mean_Å": 2.74}, "Ta": {"count": 7, "shortest_Å": 2.57, "mean_Å": 3.12}}, "charge_e": 1.01, "volume_Å³": 13.8, "moment_μB": 0.0}, "jump_Å": 2.32, "neighbours_left_behind": 8, "other_atoms_that_moved_over_1_Å": ["Ni 2.7", "Ni 1.2"], "band": [[0.0, 0.0], [0.3, 0.09], [0.4, 0.17], [0.6, 1.22], [1.0, 1.3], [1.1, 1.09], [1.3, 1.72], [1.3, 1.37], [1.7, 1.55], [2.1, 1.36], [2.3, 0.89]], "other_bands'_tops_eV": ["2.26 (unfinished)", "4.66 (unfinished)"], "proposed_paths_that_gave_no_band": 1, "moved_with_spin": false, "rise_in_the_cell's_pressure_from_start_to_top_GPa": 0.47}}], "run_times": ["a search for paths on the learned potential PET-MAD-S 1.6 (101 atoms): 3,050 s on 16 vCPUs (Intel Xeon).", "r²SCAN relaxations and elastic bands in our DFT code, for a guest in a void, 14 runs (101 atoms): 35 to 183 s each on one H100.", "searches for saddles and their ends with a learned potential, and not DFT, 7 runs (101 atoms): 7 to 112 s each on one shared H100.", "searches for lower electronic states, and single points in r²SCAN, PBEsol and RPBE, in our DFT code, 7 runs (100 to 101 atoms): 60 to 222 s each on one H100.", "a search for paths on the learned potential PET-MAD-S 1.6 (101 atoms): 3,207 s on 4 vCPUs (AMD EPYC).", "r²SCAN relaxation of an element's crystal in our DFT code (2 atoms): 15 s on 8 vCPUs (AMD EPYC).", "PBEsol relaxation of an element's crystal in our DFT code (2 atoms): 10 s on 8 vCPUs (AMD EPYC).", "RPBE relaxation of an element's crystal in our DFT code (2 atoms): 11 s on 8 vCPUs (AMD EPYC).", "searches for lower electronic states, and single points in r²SCAN, PBEsol and RPBE, in our DFT code, 2 runs (100 atoms): 58 to 72 s each on one H200."]}